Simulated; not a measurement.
{"formula": "PuMgBe2H8", "space_group": "P-3", "property": "relaxed structure and formation energy", "method": {"name": "r²SCAN", "program": "dft", "known_error": "On compounds of Pa to Cm in our tests, with or without rVV10, it missed over 50 measured formation enthalpies by 0.07 to 0.08 eV per atom and 147 volumes by 2.2% on average."}, "notes": ["A learned potential took the relaxation's first steps, and DFT finished it. No distortion of lower symmetry was looked for, except any that an order of spins or orbitals brings, so the crystal may be unstable against one.", "The values with spin–orbit coupling rest on a further run, with no atom moved and the spins started along c. All the others leave it out. With Pa to Cm we haven't tested the coupling's effect on the formation energy against measurement, and it can differ much between functionals and between programs.", "The hull is built from a list of measured and predicted phases of these elements, in the same method. Most of those were relaxed by a learned potential and then loosely by DFT, which in a few left the potential's cell as it was.", "In our tests the cohesive energies of Th to Cm missed by up to 1 eV per atom.", "The density takes Pu's mass number as 244.", "The formation energy leaves out zero-point energy, which matters with so much hydrogen.", "A label such as H1 counts that element's sites, in the structure's order.", "Our list of phases has no other structure of this formula, so none was compared.", "A partly filled 5f shell has several states in r²SCAN, and a calculation can end in one that is up to 0.1 eV per atom above the lowest, with another gap and another ranking of the magnetic orders. In our tests, r²SCAN's volumes for metals with moments on plutonium ran from 6% too small to 10% too large.", "The moments on plutonium are the spins alone, without the orbital moment, which opposes the spin and is usually as large or larger. The real moments on plutonium, and their order, may be quite different, and in many such metals they vanish. With five 5f electrons plutonium's real moment is about 1 μB at most, and with six it is zero, so a larger spin here doesn't mean a larger real moment.", "Plutonium has no stable isotope, so this crystal is radioactive.", "r²SCAN can give a metal moments that are too large, or that the real one lacks, and can choose the wrong order."], "caution": "Some of these results are doubtful; see the notes after them.", "values": {"formation_energy_eV_per_atom": -0.254, "energy_above_hull_meV_per_atom": 44, "cohesive_energy_eV_per_atom": 2.86, "band_gap_eV": 0.0, "states_at_fermi_level_per_eV_per_atom": 0.05, "unenhanced_sommerfeld_coefficient_mJ_per_K2_per_mol_of_atoms": 0.12, "density_g_per_cm3": 4.33, "volume_Å3_per_atom": 9.41, "magnetic_order": "ferromagnetic", "kind_of_order_is_decided_in_this_method": false, "net_moment_μB_per_formula_unit": 6.0, "formation_energy_with_spin_orbit_eV_per_atom": -0.232, "band_gap_with_spin_orbit_eV": 0.0, "states_at_fermi_level_with_spin_orbit_per_eV_per_atom": 0.13, "dimensions_of_bonding": 3, "is_polar": false, "nearest_neighbours_Å": {"Be–H": 1.42, "Mg–H": 1.91, "Pu–H": 2.47}, "neighbours": {"Pu": "12 H (6 at 2.47 and 6 at 2.56 Å) [PuH₁₂ cuboctahedron]", "Mg": "6 H at 1.91 Å [MgH₆ octahedron, angles 78 to 102°]", "Be": "4 H (3 at 1.42 and 1 at 1.45 Å) [BeH₄ tetrahedron, angles 105 to 113°]", "H1": "1 Be at 1.45 Å and 3 Pu at 2.56 Å", "H2": "1 Be at 1.42 Å, 1 Mg at 1.91 Å and 1 Pu at 2.47 Å"}, "shortest_distances_of_other_pairs_Å": {"Pu–Be": 3.05, "Mg–Be": 3.05, "Pu–Mg": 3.35}, "lowest_mixture_of_other_formulas": [{"formula": "MgBeH4", "space_group": "Pnma", "share_of_atoms": 0.5, "formation_energy_eV_per_atom": -0.179, "structure_is_from": "our own calculations"}, {"formula": "PuH3", "space_group": "P6_3/mmc", "share_of_atoms": 0.333, "formation_energy_eV_per_atom": -0.592, "structure_is_from": "the Materials Project"}, {"formula": "BeH2", "space_group": "Ibam", "share_of_atoms": 0.125, "formation_energy_eV_per_atom": -0.09, "structure_is_from": "the Materials Project"}, {"formula": "Be", "share_of_atoms": 0.042}], "energy_above_that_mixture_meV_per_atom": 44}, "structure": {"cell": {"a": 4.413, "c": 6.697}, "sites": [["Pu", "1a", 0, 0, 0], ["Mg", "1b", 0, 0, 0.5], ["Be", "2d", "1/3", "2/3", 0.2491], ["H", "2d", "1/3", "2/3", 0.0328], ["H", "6g", 0.0472, 0.3359, 0.3047]], "relaxed_in": "r²SCAN", "before_relaxation": {"source": "a calculated one from the Alexandria database", "left_out_as_compressed": true, "compared_with": "the relaxed cell, which is over 3% larger"}}, "notes_on_the_results": {"notes": ["The states at the Fermi level are averaged over about 0.1 eV. Its bands overlap so little that this average may be what gives it most of them, so they and the Sommerfeld coefficient are only rough.", "Through its 12 H, Pu shares faces with 2 Mg, and edges with 6 Pu and 6 Be. Through its 6 H, Mg shares faces with 2 Pu, and corners with 6 Be. Through its 4 H, Be shares edges with 3 Pu, and corners with 3 Mg.", "The formation energy is relative to distorted δ-Pu (not its usual form, antiferromagnetic in r²SCAN, unlike the real metal), hcp Mg, hcp Be and H₂ molecules.", "The magnetic order is undecided, since an order that lay near or below parallel spins in rougher runs has no final run on this structure.", "A distortion to a lower symmetry strains the crystal by up to 0.3% and shifts atoms by up to 0.02 Å, which is averaged out in the structure that is given. Before that averaging, Pu has 12 H at 2.45 to 2.56 Å.", "It has no gap, as the valence and conduction bands overlap, by at least 0.16 eV. DFT can miss strong correlation in the 5f bands of plutonium, so the real states at the Fermi level may be quite different.", "With spin–orbit coupling it has no gap, as the valence and conduction bands, of both spins together, overlap by at least 0.10 eV. Without it there is none, as they overlap by at least 0.16 eV. The two overlaps come from different k-points, so a change in them needn't all be the coupling's.", "Its bands, in r²SCAN, touch or overlap only slightly, and that functional can close a real gap."]}, "run_times": {"relaxation_and_ground_state": ["The learned potential PET-OMat, first guess at the structure, which DFT may not use (12 atoms): 9 s on 4 vCPUs (AMD EPYC).", "r²SCAN single point (12 atoms, 81 k-points, spin-polarised): 22 s on 4 vCPUs (Intel Xeon).", "r²SCAN single point, 10 runs (spin-polarised): from 8 s (24 atoms, 192 k-points, light settings) to 4.8 min (24 atoms, 396 k-points) on 16 vCPUs, summing to 9.3 min.", "r²SCAN relaxation, 3 runs (spin-polarised): from 60 s (12 atoms, 375 k-points, 6 steps) to 4.2 min (24 atoms, 200 k-points, 7 steps) on 16 vCPUs (Intel Xeon), summing to 8.2 min.", "r²SCAN single point with band energies, 5 runs (12 atoms, 792 k-points, spin-polarised): from 1.7 min (bands at 97 k-points) to 3.0 min (bands at 994 k-points) on 16 vCPUs (Intel Xeon), summing to 12 min.", "r²SCAN single point with density of states (12 atoms, 196 k-points, 1,568-point k-mesh for the density of states, spin-polarised): 46 s on 16 vCPUs (Intel Xeon).", "r²SCAN+SOC single point with density of states (12 atoms, 196 k-points, 1,568-point k-mesh for the density of states): 4.6 min on 16 vCPUs (Intel Xeon).", "r²SCAN+SOC single point with band energies (12 atoms, 196 k-points, bands at 18 k-points): 86 s on 16 vCPUs (Intel Xeon).", "Together these used 9.6 vCPU-hours."]}}